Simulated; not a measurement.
{"formula": "CdAlSbTe", "space_group": "R3m", "property": "point defect", "of": {"defect": "Cr on Al's site"}, "method": {"name": "r²SCAN+rVV10 supercell at one k-point, searched from several starting structures in PBEsol, corrected for its size, and set against HSE06's band edges", "program": "VASP 6.6.1, with our DFT code for the band edges and the permittivity, and pydefect 0.10.1 for the correction", "known_error": "Twenty-nine levels of Ti to Cu, nearly all in tetrahedral semiconductors, were 0.2 eV from measured ones on average, but both in gaps of over 3.5 eV were 0.8 too high; formation energies were 0.5 eV off for Schottky and Frenkel pairs, nearly all in halides, and a like calculation of neutral oxygen vacancies was 0.8 eV off."}, "notes": ["Charges from +3 to −3 were calculated, in a supercell of 48 atoms whose images lie 11.8 Å apart. There, at one mean-value k-point, away from Γ, VASP relaxed 39 defect structures with PBEsol, and then, with r²SCAN+rVV10, the best at each charge that the defect held. A relaxation stops, often at its first step in the second functional, once it is predicted to gain under 4 meV more in the first or 8 meV in the second, and that gain is counted. One that runs out of steps may have up to 50 meV left. The size correction (after Kumagai and Oba) uses a static permittivity of 11.0 to 11.6 by axis.", "The remaining notes are on the crystal's structure and ground state.", "The gap in r²SCAN+rVV10 is typically 20 to 30% too narrow, by our tests.", "With spin–orbit coupling a gap in r²SCAN+rVV10 is usually too narrow, so it needn't be nearer the real one than the gap without."], "caution": "Some of these results are doubtful; see the notes after them.", "structure": {"cell": {"a": 4.44, "c": 22.177}, "sites": [["Cd", "3a", 0, 0, 0], ["Al", "3a", 0, 0, 0.4946], ["Sb", "3a", 0, 0, 0.1249], ["Te", "3a", 0, 0, 0.614]], "relaxed_in": "r²SCAN+rVV10", "starting_structure": "a calculated one from the Materials Project"}, "values": {"host_band_gap_eV": 1.78, "stable_charges": [1, 0, -1, -2], "transition_levels": [{"charges": "+1/0", "above_valence_band_eV": 0.13, "below_conduction_band_eV": 1.65}, {"charges": "0/-1", "above_valence_band_eV": 0.85, "below_conduction_band_eV": 0.93}, {"charges": "-1/-2", "above_valence_band_eV": 1.56, "below_conduction_band_eV": 0.22}], "formation_energy_with_fermi_level_at_valence_band_top_eV": {"+1": 1.36, "0": 1.49, "-1": 2.33, "-2": 3.89}, "formation_energy_with_fermi_level_in_mid_gap_eV": 1.44, "growth_for_these_energies": {"favours_the_defect": "most", "chemical_potentials_from_elements_at_0_K_eV": {"Cr": -0.13, "Al": -0.31}, "in_equilibrium_with": ["the phases into which the crystal would decompose, in its place", "solid AlSb from the Materials Project", "solid CrSb from the Materials Project"]}, "unpaired_electrons": {"+1": 2, "0": 3, "-1": 4, "-2": 5}, "capture_of_a_carrier": {"charge_before": 0, "captures": "electron", "zero_phonon_line_eV": 0.93, "relaxation_energy_eV": 0.14, "mean_phonon_energy_meV": 23, "huang_rhys_factor": 6.3, "classical_barrier_to_nonradiative_capture_eV": 1.08, "emission_peak_if_radiative_eV": 0.79, "emission_width_at_300_K_eV": 0.21}}, "ground_state": {"method": "r²SCAN+rVV10", "program": "our DFT code", "energy_above_hull_meV_per_atom": 15, "magnetic_order": "none"}, "notes_on_the_results": {"notes": ["Aligned by the mean electrostatic potential, HSE06's valence-band top lies 0.21 eV below r²SCAN+rVV10's, and its conduction-band bottom 0.08 eV above r²SCAN+rVV10's, whose gap is 1.49 eV with the supercell's settings. These values leave out spin–orbit coupling, which narrows the ground state's gap by 0.23 eV. Unless it is said below, a deep level stays put while those edges move, so its depth changes by that edge's shift.", "At a charge of +1, with two unpaired electrons and 78% of the atoms' spin on one Cr, it has 1 Te at 2.57 Å and 3 Sb at 2.67 Å, where Al had 1 Te at 2.65 Å and 3 Sb at 2.69 Å. At a charge of 0, with three unpaired electrons and 85% of the atoms' spin on one Cr, it has 1 Te at 2.63 Å and 3 Sb at 2.68 Å, where Al had 1 Te at 2.65 Å and 3 Sb at 2.69 Å. At a charge of −1, with four unpaired electrons and 91% of the atoms' spin on one Cr, it has 1 Te at 2.65 Å and 3 Sb at 2.70 Å, where Al had 1 Te at 2.65 Å and 3 Sb at 2.69 Å. At a charge of −2, with five unpaired electrons and 92% of the atoms' spin on one Cr, it has 1 Te at 2.68 Å and 3 Sb at 2.70 Å, where Al had 1 Te at 2.65 Å and 3 Sb at 2.69 Å.", "These energies put the crystal 15 meV per atom above its competing phases of other formulas, which is within the functional's error, so it is taken as level with them, which narrows the chemical potentials' range or fixes them.", "At a charge of 0 the defect can capture an electron from the conduction-band bottom, which frees 0.93 eV. The atoms then move, by 3.2 amu^½ Å in mass-weighted distance, and give 0.14 eV to phonons, so the emission peaks at 0.79 eV. Of that relaxation, 0.03 eV is the correction for the cell's size, mostly for the ions' polarisation beyond it. The motion and its forces are only those within the cell. By the forces that set off that motion, the phonons' mean energy is 23 meV, and so the Huang–Rhys factor is 6.3. That makes the band 0.13 eV wide at half its height in the cold, and 0.21 eV at 300 K. The two states' parabolas cross 1.1 eV up, which is the classical barrier to capture without light. Any error in HSE06's gap passes into these energies. Stiff modes rule the phonons' mean energy, so the Huang–Rhys factor is a lower bound. This isn't the light of a transition within Cr's own d or f shells, which wasn't calculated. In our tests in GaN, this method's emission peaks were 0.15 to 0.9 eV too low.", "Where Cr has a partly filled d or f shell, its levels are less sure, since r²SCAN misplaces such a shell. That near the conduction-band bottom, and at so high a charge, (−1/−2) may not lie in the gap at all, given the error of the correction for the cell's size.", "With the Fermi level at the valence-band top, the formation energy is 3.64 eV at a charge of +3. By these runs that charge is never stable, and in a larger cell the defect may not keep it.", "The level (+1/0) lies inside r²SCAN's own valence band, and would leave the gap if it moved with that edge to HSE06's. Only the nearest neighbours are listed, so longer bonds may be left out."]}, "run_times": {"this_property": ["Our DFT code, r²SCAN single point, 2 runs (4 atoms): 2 s (75 k-points) and 7 s (338 k-points) on 4 vCPUs.", "Our DFT code, r²SCAN single point with band energies, 3 runs (4 atoms): from 3 s (75 k-points, bands at 3 k-points) to 14 s (196 k-points, bands at 4 k-points) on 4 vCPUs (AMD EPYC), summing to 23 s.", "Our DFT code, HSE06 single point with band energies (4 atoms, 75 k-points, bands at 1 k-point): 25 s on 16 vCPUs (AMD EPYC).", "Our DFT code, r²SCAN DFPT Γ-point phonons, permittivity and Born charges with their ground state (4 atoms, 108 k-points, 432-point k-mesh for the density and further k-points of its own for the field's response): 3.5 min on 4 vCPUs (Intel Xeon).", "pydefect, finite-size charge corrections, 44 runs: 2 to 4 s each on 4 vCPUs, summing to 1.8 min.", "Its runs, timed or not, include those on the perfect crystal, and any on an element, but not those behind its hull of competing phases."]}}